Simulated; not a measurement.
{"series": "Guests put into the same voids of amorphous W₂N, in which only the guest changes", "guest": "Au", "host": "amorphous W₂N", "what": "One extra Au atom, put in turn into each cell's roomiest void and the roomiest that lies 4.5 Å or more from that, and the lowest way that was found out of the place in which it comes to rest. That can be the site of a host atom, which it has pushed away. These are single hops, often uphill or with neighbours moving too, and not a path across the film.", "method": "Plane-wave PAW DFT in our DFT code, in neutral cells at the host's own lattice, with a Gaussian smearing of 0.1 eV and no vibrational terms. r²SCAN relaxed the atoms to about 0.025 eV/Å, and ran climbing-image elastic bands to 0.06, at the one k-point (¼, ¼, ¼) and without the program's default test that a top has only one unstable direction. Its energies are single points with a search for lower electronic states, on a shifted 2×2×2 mesh, with a smooth cutoff centred on 510 eV, and are extrapolated to no smearing. PBEsol and RPBE have the same structures, scaled to the host's volume in that functional, with no relaxation or search of their own, so a very low barrier can come out negative. They start from r²SCAN's state, or for a foreign guest from V to Ni afresh, with a moment on it.", "search": "The learned potential PET-MAD-S 1.6 let the guest fall, up to six times, to any lower state that it found within 2 Å or behind a barrier under 0.3 eV. It then pulled it in up to 16 directions until it rested in a well 2 Å or more away, and relaxed up to six of those paths. r²SCAN ran up to four of the lowest. From r²SCAN's start, another learned potential then made bands to up to 32 points around the guest, and r²SCAN ran up to three of the lowest. Where r²SCAN met a lower start, both searches proposed again from there, for up to six rounds in all. r²SCAN's lowest band from the last start that moves the guest 1.8 Å or more is given, with any that ends in a well preferred. In 1 of the voids a like guest's result pointed to a much lower path or site, so its path, or its whole structure with this guest in its place, was tried too, with more rounds from any lower start. ", "definitions": "The solution energy is the cell's with the guest, less the host's and that of an atom of the guest's element. Where the host relaxed to a lower state once the guest was taken out, that state is the reference (host_settled_by_eV). The barrier is the path's top over its start, and the top over the element is the sum of those two. Any settling of the glass along the path counts in its top and end. Where the guest's resting place includes the chief moves of a still lower state, which the same cell reached once a guest was taken out in another run, that one is the reference (host_settled_in_another_run_by_eV). An element's reference is its crystal, relaxed in each functional: face-centred cubic Au. A rate is (kT/h) exp(−barrier/kT), with that prefactor assumed, for a guest that is already at the start. It ignores the hop back, and so is no rate of diffusion. Neighbours lie within 0.45 Å of the sum of the two covalent radii. Charges and volumes are Bader's, and are null where the program warned of unstable basins at or beside the guest, and for Be, whose charges proved erratic. Moments are Hirshfeld's, and in a host that is otherwise no magnet a small one on the cell alone may be an artefact. atoms_near lists those within 3.6 Å of the guest, by their x, y and z from it in Å. band is at the one k-point, and gives each image's distance of the guest from its start in Å, and its energy in eV. Of the other bands, an unfinished one was usually stopped as too high, so its top is no saddle, and one to no well ends under 0.05 eV below its top. band's_warnings are the program's own codes. estimated_change_at_a_relaxed_volume_eV comes from the pressures and the bulk modulus, and isn't included in any value.", "lab_check": "This missed its check. It rests on three loose measurements of Cu's activation energy, with a mark of 25% on average. The last probably includes the energy of solution, and our mean top over the element is 58% under it. We found no value that we could use for amorphous Ta–N, Ta–Si–N, Ti–Si–N, W–N or a carbide. In 32 scored cases in metallic glasses the same barrier was on average 53% off, and too low in all. So these single hops' barriers and rates shouldn't be taken for those of long-range diffusion. No solution energy was checked.", "known_errors": "Sites differ, so in nitrides and carbides a case's mean solution energy has a standard error of about 0.24 eV (34% of its typical size), and its mean barrier one of 0.23 eV (18%). In other hosts those are 0.16 eV (26%) and 0.18 eV (16%). A missed path leaves a barrier too high, and a missed site leaves a solution energy too high and usually its barrier too low. A settling of the glass that no run exposed counts as binding, and leaves a solution energy too low. The later rounds of the search lowered the first round's top by over 0.1 eV in 161 of 791 voids. In 5% of hops the motion across the top is chiefly the host's, so the barrier of the guest's own step may differ. In 15 cases, a search twice as hard from another seed moved 90 solution energies by a mean of 0.24 eV (31% of their mean size): 22 down and 14 up by over 0.1 eV, and at worst by 2.0. It moved 88 barriers by a mean of 0.29 eV (22% of their mean size): 22 down and 24 up by over 0.1 eV, and at worst by 2.5. It moved those 15 cases' mean barriers by a mean of 0.16 eV (12% of their mean size). Going from the one k-point to the mesh moved 1309 barriers of voids and vacancies by a mean of 0.05 eV (5% of their mean size), and a 3×3×3 mesh then moved 16 voids' barriers by a mean of 0.02 eV (1% of their mean size). VASP's r²SCAN, on the same structures, differed from 23 barriers by a mean of 0.005 eV (0.5% of their mean size). The test of a top's order left 13 voids' barriers unchanged, 12 of them in metallic glasses. Three more, in trial cells of nitrides, gave no comparison, as the repeat found a lower start. No larger cell was tried.", "the_host": {"cells": "3 periodic cells with no surface, chosen from four or five for a low energy and no strong Bragg peak, though so small a cell can be partly ordered or demixed. Learned potentials quenched them from the melt (PET-MAD-S 1.6 at about 300 K/ps), with springs to keep hot anions from pairing. The learned PET-MAD-S 1.6 annealed each briefly and kept whichever of 520 or more local disturbances, swaps of unlike atoms among them, lowered it, and r²SCAN relaxed it to about zero stress. Such a glass can still settle further, and a deposited film can be more porous, less pure or crystalline.", "atoms_in_a_cell": {"N": 36, "W": 72}, "in_r²SCAN_without_spin": {"density_g_cm3": 16.05, "one_cell's_rough_bulk_modulus_GPa": 280, "states_at_the_Fermi_level_per_eV_and_atom": 0.44, "mean_Bader_charges_e": {"N": -1.51, "W": 0.76}}}, "over_the_voids": {"solution_energy_eV": {"count": 6, "mean": {"r²SCAN": 0.23, "PBEsol": 0.02, "RPBE": 0.37}, "r²SCAN's_range": [0.85], "r²SCAN's_standard_error": 0.21, "methods'_agreement_beyond_0.05_eV": {"on_each_member's_sign": {"agree": 5, "disagree": 1}, "on_each_pair's_order": {"agree": 15, "disagree": 0}}}, "barrier_eV": {"count": 6, "mean": {"r²SCAN": 2.24, "PBEsol": 2.15, "RPBE": 2.06}, "r²SCAN's_range": [1.5, 2.9], "r²SCAN's_standard_error": 0.19, "methods'_agreement_beyond_0.05_eV": {"on_each_member's_sign": {"agree": 6, "disagree": 0}, "on_each_pair's_order": {"agree": 15, "disagree": 0}}}, "top_over_the_element_eV": {"count": 6, "mean": {"r²SCAN": 2.48, "PBEsol": 2.18, "RPBE": 2.43}, "r²SCAN's_range": [3.49], "r²SCAN's_standard_error": 0.25, "methods'_agreement_beyond_0.05_eV": {"on_each_member's_sign": {"agree": 6, "disagree": 0}, "on_each_pair's_order": {"agree": 14, "disagree": 0, "too_close_to_tell": 1}}}}, "voids": [{"cell": 1, "solution_energy_eV": {"r²SCAN": 0.85, "PBEsol": 0.58, "RPBE": 1.02}, "barrier_eV": {"r²SCAN": 1.5, "PBEsol": 1.4, "RPBE": 1.36}, "top_over_the_element_eV": {"r²SCAN": 2.35, "PBEsol": 1.99, "RPBE": 2.38}, "end_over_start_eV": {"r²SCAN": 1.34, "PBEsol": 1.2, "RPBE": 1.2}, "log10_of_the_hop's_rate_per_s": {"100 °C": {"r²SCAN": -7.4, "PBEsol": -6.1, "RPBE": -5.5, "spread": 1.9}, "400 °C": {"r²SCAN": 1.9, "PBEsol": 2.6, "RPBE": 2.9, "spread": 1.0}}, "in_r²SCAN": {"start's_distance_from_the_void_Å": 0.1, "at_the_start": {"neighbours": {"N": {"count": 2, "shortest_Å": 2.31, "mean_Å": 2.4}, "W": {"count": 8, "shortest_Å": 2.71, "mean_Å": 2.92}}, "charge_e": -0.27, "volume_Å³": 18.4, "moment_μB": 0.0}, "host_atoms_displaced_over_1_Å_at_the_start": {}, "rise_in_the_cell's_pressure_on_insertion_GPa": 1.51, "estimated_change_at_a_relaxed_volume_eV": {"solution_energy": -0.04, "barrier": -0.01}, "at_the_top": {"neighbours": {"N": {"count": 1, "shortest_Å": 2.16, "mean_Å": 2.16}, "W": {"count": 9, "shortest_Å": 2.67, "mean_Å": 3.0}}, "charge_e": -0.3, "volume_Å³": 19.0, "moment_μB": 0.0, "atoms_near": "N -0.39 1.84 -1.05; N 0.61 -2.48 -0.59; N 0.98 1.23 2.10; W -0.97 -2.34 0.84; W 0.41 -0.60 2.71; N -1.56 -0.83 2.20; W 1.14 2.56 0.41; W 1.41 -1.37 -2.04; N -0.15 -0.68 -2.87; W -1.82 2.31 0.29; W 1.91 -2.15 0.99; W 0.78 1.45 -2.70; W 3.08 0.42 -0.98; W 2.93 0.44 1.69; W -3.28 -0.82 1.08"}, "moving_most_across_the_top": "the guest", "at_the_end": {"neighbours": {"N": {"count": 3, "shortest_Å": 2.23, "mean_Å": 2.42}, "W": {"count": 9, "shortest_Å": 2.7, "mean_Å": 2.89}}, "charge_e": -0.4, "volume_Å³": 18.3, "moment_μB": 0.0}, "jump_Å": 2.06, "neighbours_left_behind": 5, "other_atoms_that_moved_over_1_Å": [], "band": [[0.0, 0.0], [0.2, 0.19], [0.7, 0.85], [1.1, 1.28], [1.6, 1.42], [1.8, 1.39], [2.1, 1.33]], "other_bands'_tops_eV": ["1.42", "1.82 (unfinished)", "2.10 (unfinished)", "2.51 (unfinished)"], "moved_with_spin": false, "rise_in_the_cell's_pressure_from_start_to_top_GPa": 0.2}}, {"cell": 1, "doubts": ["Some of these results are doubtful; see the notes after them."], "solution_energy_eV": {"r²SCAN": 0.52, "PBEsol": 0.27, "RPBE": 0.67}, "barrier_eV": {"PBEsol": 1.79, "RPBE": 1.78}, "top_over_the_element_eV": {"PBEsol": 2.07, "RPBE": 2.46}, "end_over_start_eV": {"PBEsol": 1.53, "RPBE": 1.65}, "log10_of_the_hop's_rate_per_s": {"100 °C": {"r²SCAN": -14.6, "PBEsol": -11.3, "RPBE": -11.2, "spread": 3.4}, "400 °C": {"r²SCAN": -2.1, "PBEsol": -0.3, "RPBE": -0.2, "spread": 1.9}}, "host_settled_by_eV": {"r²SCAN": 1.47}, "in_r²SCAN": {"start's_distance_from_the_void_Å": 0.7, "at_the_start": {"neighbours": {"N": {"count": 1, "shortest_Å": 2.37, "mean_Å": 2.37}, "W": {"count": 8, "shortest_Å": 2.63, "mean_Å": 2.87}}, "charge_e": -0.74, "volume_Å³": 20.5, "moment_μB": 0.0, "atoms_near": "N -1.43 0.80 1.71; W 1.33 1.46 -1.74; W 1.08 -1.61 -1.81; W 0.33 0.99 2.51; N -2.27 -1.56 0.10; W 1.44 -2.06 1.35; W -1.14 2.63 0.46; W -2.89 0.41 0.36; N 0.56 -2.95 -0.41; W -1.91 -1.48 -1.86; N 0.72 2.96 -0.45; N 2.59 -0.10 -1.74; W 3.16 0.49 0.20; N 1.19 -0.83 2.92; N 2.44 1.38 2.00"}, "host_atoms_displaced_over_1_Å_at_the_start": {"N": 2, "W": 2}, "rise_in_the_cell's_pressure_on_insertion_GPa": 1.62, "estimated_change_at_a_relaxed_volume_eV": {"solution_energy": -0.07, "barrier": -0.07}, "at_the_top": {"neighbours": {"W": {"count": 7, "shortest_Å": 2.64, "mean_Å": 2.8}}, "charge_e": -0.75, "volume_Å³": 21.4, "moment_μB": 0.0, "atoms_near": "N -1.39 -1.03 -1.97; W 2.39 1.09 -0.22; W -0.39 1.86 1.94; W -2.10 -0.44 1.68; W -1.07 -2.50 -0.53; W 0.55 -0.95 -2.54; N 1.08 2.54 0.82; W 1.96 -2.15 -0.34; N -0.54 -0.12 2.95; W -2.49 1.82 0.17; N -1.43 -2.37 1.42; N 0.32 1.00 -3.16; N 0.48 -2.98 -1.61; N 1.97 2.24 -1.67; W -3.17 -0.75 -1.13; N 3.49 -0.65 -0.40"}, "moving_most_across_the_top": "N, 3.9 Å from the guest", "at_the_end": {"neighbours": {"N": {"count": 1, "shortest_Å": 2.5, "mean_Å": 2.5}, "W": {"count": 8, "shortest_Å": 2.63, "mean_Å": 2.83}}, "charge_e": -0.79, "volume_Å³": 21.0, "moment_μB": 0.0}, "jump_Å": 2.05, "neighbours_left_behind": 4, "other_atoms_that_moved_over_1_Å": ["N 2.1", "N 1.5"], "band": [[0.0, 0.0], [0.1, 0.08], [0.2, 0.15], [0.8, 0.39], [1.5, 0.34], [1.4, 0.58], [1.5, 0.94], [1.6, 1.01], [1.7, 1.81], [1.8, 2.19], [2.0, 1.96]], "other_bands'_tops_eV": ["2.89 (unfinished)", "3.61 (unfinished)"], "proposed_paths_that_gave_no_band": 1, "moved_with_spin": false, "rise_in_the_cell's_pressure_from_start_to_top_GPa": 0.87}, "notes_on_the_results": {"doubts": ["The motion across the top is chiefly that of other atoms, so the barrier of the hopping atom's own step may differ.", "The host settled by 1.5 eV around this guest, so its cell is no longer quite the one that other guests met."]}}, {"cell": 2, "solution_energy_eV": {"r²SCAN": 0.59, "PBEsol": 0.42, "RPBE": 0.74}, "barrier_eV": {"r²SCAN": 2.9, "PBEsol": 2.77, "RPBE": 2.56}, "top_over_the_element_eV": {"r²SCAN": 3.49, "PBEsol": 3.18, "RPBE": 3.29}, "end_over_start_eV": {"r²SCAN": 1.96, "PBEsol": 1.86, "RPBE": 1.75}, "log10_of_the_hop's_rate_per_s": {"100 °C": {"r²SCAN": -26.2, "PBEsol": -24.5, "RPBE": -21.6, "spread": 4.6}, "400 °C": {"r²SCAN": -8.5, "PBEsol": -7.6, "RPBE": -6.0, "spread": 2.5}}, "host_settled_in_another_run_by_eV": {"r²SCAN": 0.26}, "in_r²SCAN": {"start's_distance_from_the_void_Å": 1.2, "at_the_start": {"neighbours": {"N": {"count": 1, "shortest_Å": 2.35, "mean_Å": 2.35}, "W": {"count": 8, "shortest_Å": 2.75, "mean_Å": 2.84}}, "charge_e": -0.67, "volume_Å³": 19.5, "moment_μB": 0.0, "atoms_near": "N 2.30 0.28 0.37; W -2.71 0.37 -0.29; W -1.77 -2.11 0.11; W -1.18 2.32 0.93; W 2.21 0.51 -1.66; W -0.88 -1.29 -2.39; N -0.07 -2.69 -1.05; W -0.61 0.00 2.84; N 0.33 2.90 -0.22; W -0.29 2.13 -2.02; W 1.63 1.51 1.94; N -2.27 0.76 1.79; N 1.48 -0.31 2.81; N -1.52 0.55 -2.85; N 2.33 -1.54 -1.88; N -0.60 -3.01 1.52; N -0.06 2.20 2.66; N 2.29 -2.47 0.79"}, "host_atoms_displaced_over_1_Å_at_the_start": {"N": 2}, "rise_in_the_cell's_pressure_on_insertion_GPa": 2.21, "estimated_change_at_a_relaxed_volume_eV": {"solution_energy": -0.1, "barrier": -0.4}, "at_the_top": {"neighbours": {"W": {"count": 7, "shortest_Å": 2.55, "mean_Å": 2.69}}, "charge_e": -1.06, "volume_Å³": 21.3, "moment_μB": 0.0, "atoms_near": "W 1.65 0.21 1.93; W 0.23 -2.13 -1.40; W -0.59 0.30 -2.53; N -1.02 2.44 -0.01; W -2.23 -1.09 0.98; W 0.99 2.50 -0.36; W 0.08 -2.29 1.60; W -0.79 2.00 2.05; N 1.44 -2.83 0.18; N 0.36 0.67 3.34; N 2.10 2.39 1.42; N 1.71 -1.68 2.64"}, "moving_most_across_the_top": "the guest", "at_the_end": {"neighbours": {"W": {"count": 10, "shortest_Å": 2.67, "mean_Å": 2.88}}, "charge_e": -1.08, "volume_Å³": 19.8, "moment_μB": 0.0}, "jump_Å": 3.29, "neighbours_left_behind": 5, "other_atoms_that_moved_over_1_Å": ["N 1.9", "W 1.8", "W 1.1", "N 1.0"], "band": [[0.0, 0.0], [0.1, 0.52], [0.1, 1.01], [0.1, 0.9], [0.6, 1.1], [1.5, 1.23], [1.9, 1.63], [2.3, 2.82], [3.1, 2.33], [3.3, 1.69], [3.3, 1.94]], "band's_warnings": ["neb_end_point"], "moved_with_spin": false, "rise_in_the_cell's_pressure_from_start_to_top_GPa": 3.11}}, {"cell": 2, "took_the_site_of_a_host_atom": "W", "doubts": ["Some of these results are doubtful; see the notes after them."], "solution_energy_eV": {"r²SCAN": 0.13, "PBEsol": -0.18, "RPBE": 0.17}, "barrier_eV": {"r²SCAN": 2.52, "PBEsol": 2.46, "RPBE": 2.42}, "top_over_the_element_eV": {"r²SCAN": 2.65, "PBEsol": 2.28, "RPBE": 2.59}, "end_over_start_eV": {"r²SCAN": 1.96, "PBEsol": 1.84, "RPBE": 1.78}, "log10_of_the_hop's_rate_per_s": {"100 °C": {"r²SCAN": -21.1, "PBEsol": -20.3, "RPBE": -19.8, "spread": 1.3}, "400 °C": {"r²SCAN": -5.7, "PBEsol": -5.3, "RPBE": -5.0, "spread": 0.7}}, "host_settled_by_eV": {"r²SCAN": 0.27}, "in_r²SCAN": {"start's_distance_from_the_void_Å": 1.9, "at_the_start": {"neighbours": {"W": {"count": 11, "shortest_Å": 2.68, "mean_Å": 2.96}}, "charge_e": -0.92, "volume_Å³": 20.3, "moment_μB": 0.0, "atoms_near": "W 1.98 1.57 0.88; W 0.07 -0.75 -2.70; W -2.56 0.59 1.02; N -2.32 -1.36 0.89; W 2.72 -0.77 -0.32; W -1.98 -1.87 -0.98; W 1.82 1.37 -1.80; W 0.74 -0.44 2.84; W 0.82 -2.81 -0.51; W -2.19 0.60 -1.96; N 2.06 -0.62 -2.35; N 0.93 1.66 2.63; W -0.98 2.01 2.47; W -0.99 -2.81 1.57"}, "host_atoms_displaced_over_1_Å_at_the_start": {"N": 5, "W": 1}, "rise_in_the_cell's_pressure_on_insertion_GPa": 3.5, "estimated_change_at_a_relaxed_volume_eV": {"solution_energy": -0.28, "barrier": 0.01}, "at_the_top": {"neighbours": {"W": {"count": 9, "shortest_Å": 2.45, "mean_Å": 2.79}}, "charge_e": -1.04, "volume_Å³": 19.5, "moment_μB": 0.0}, "moving_most_across_the_top": "W, 3.2 Å from the guest", "at_the_end": {"neighbours": {"W": {"count": 9, "shortest_Å": 2.53, "mean_Å": 2.88}}, "charge_e": -1.1, "volume_Å³": 21.4, "moment_μB": 0.0}, "jump_Å": 2.31, "neighbours_left_behind": 6, "other_atoms_that_moved_over_1_Å": ["W 2.8", "W 1.7", "N 1.1"], "band": [[0.0, 0.0], [0.7, 0.75], [1.2, 1.76], [1.3, 2.51], [1.4, 1.54], [1.5, 1.04], [1.9, 1.17], [1.9, 1.51], [1.7, 1.57], [2.0, 1.97], [2.3, 1.81]], "band's_warnings": ["neb_end_point"], "other_bands'_tops_eV": ["2.56", "3.87 (unfinished)", "4.04 (unfinished)"], "moved_with_spin": false, "rise_in_the_cell's_pressure_from_start_to_top_GPa": -0.06}, "notes_on_the_results": {"doubts": ["The motion across the top is chiefly that of other atoms, so the barrier of the hopping atom's own step may differ."]}}, {"cell": 3, "took_the_site_of_a_host_atom": "W", "barrier_eV": {"r²SCAN": 2.16, "PBEsol": 2.21, "RPBE": 1.99}, "end_over_start_eV": {"r²SCAN": 1.59, "PBEsol": 1.49, "RPBE": 1.52}, "log10_of_the_hop's_rate_per_s": {"100 °C": {"r²SCAN": -16.2, "PBEsol": -17.0, "RPBE": -14.0, "spread": 3.0}, "400 °C": {"r²SCAN": -3.0, "PBEsol": -3.4, "RPBE": -1.8, "spread": 1.6}}, "in_r²SCAN": {"start's_distance_from_the_void_Å": 1.9, "at_the_start": {"neighbours": {"W": {"count": 6, "shortest_Å": 2.67, "mean_Å": 2.87}}, "charge_e": -0.67, "volume_Å³": 22.5, "moment_μB": 0.0}, "host_atoms_displaced_over_1_Å_at_the_start": {"N": 7, "W": 3}, "rise_in_the_cell's_pressure_on_insertion_GPa": 2.67, "estimated_change_at_a_relaxed_volume_eV": {"solution_energy": -0.12, "barrier": -0.35}, "at_the_top": {"neighbours": {"W": {"count": 6, "shortest_Å": 2.53, "mean_Å": 2.64}}, "charge_e": -1.06, "volume_Å³": 23.1, "moment_μB": 0.0}, "moving_most_across_the_top": "W, 2.7 Å from the guest", "at_the_end": {"neighbours": {"W": {"count": 8, "shortest_Å": 2.51, "mean_Å": 2.82}}, "charge_e": -1.12, "volume_Å³": 22.4, "moment_μB": 0.0}, "jump_Å": 2.72, "neighbours_left_behind": 2, "other_atoms_that_moved_over_1_Å": ["W 1.8", "N 1.0"], "band": [[0.0, 0.0], [0.0, 0.11], [0.0, 0.14], [0.2, 0.6], [0.6, 1.14], [1.1, 1.79], [1.7, 2.13], [2.1, 2.23], [2.5, 2.01], [2.7, 1.71], [2.7, 1.52]], "other_bands'_tops_eV": ["2.54", "7.32 (unfinished)"], "moved_with_spin": false, "rise_in_the_cell's_pressure_from_start_to_top_GPa": 2.67}}, {"cell": 3, "doubts": ["Some of these results are doubtful; see the notes after them."], "solution_energy_eV": {"r²SCAN": -0.11, "PBEsol": -0.35, "RPBE": -0.08}, "barrier_eV": {"r²SCAN": 2.35, "PBEsol": 2.29, "RPBE": 2.22}, "top_over_the_element_eV": {"r²SCAN": 2.24, "PBEsol": 1.94, "RPBE": 2.14}, "end_over_start_eV": {"r²SCAN": 1.67, "PBEsol": 1.82, "RPBE": 1.69}, "log10_of_the_hop's_rate_per_s": {"100 °C": {"r²SCAN": -18.9, "PBEsol": -18.0, "RPBE": -17.1, "spread": 1.8}, "400 °C": {"r²SCAN": -4.5, "PBEsol": -4.0, "RPBE": -3.5, "spread": 1.0}}, "host_settled_by_eV": {"r²SCAN": 0.88}, "in_r²SCAN": {"start's_distance_from_the_void_Å": 1.2, "at_the_start": {"neighbours": {"W": {"count": 7, "shortest_Å": 2.68, "mean_Å": 2.81}}, "charge_e": -0.8, "volume_Å³": 20.0, "moment_μB": 0.0, "atoms_near": "N 0.91 -1.35 2.08; W 2.20 -1.46 0.43; W -1.10 -1.73 1.73; W -0.04 -1.27 -2.41; W -0.43 2.18 -1.57; N 1.26 2.39 -0.39; W -2.33 1.05 0.98; W 0.15 2.45 1.44; N -0.86 0.53 -2.71; N -1.01 -2.58 -1.42; N 1.89 -2.05 -1.52; W 1.82 0.33 2.73; N 0.04 1.21 3.13; N -2.91 -0.75 1.73; W 3.16 1.56 0.29; W -3.00 1.17 -1.56"}, "host_atoms_displaced_over_1_Å_at_the_start": {"N": 5, "W": 3}, "rise_in_the_cell's_pressure_on_insertion_GPa": 1.98, "estimated_change_at_a_relaxed_volume_eV": {"solution_energy": -0.07, "barrier": -0.11}, "at_the_top": {"neighbours": {"N": {"count": 1, "shortest_Å": 2.26, "mean_Å": 2.26}, "W": {"count": 8, "shortest_Å": 2.51, "mean_Å": 2.83}}, "charge_e": -0.8, "volume_Å³": 21.0, "moment_μB": 0.0}, "moving_most_across_the_top": "the guest", "at_the_end": {"neighbours": {"W": {"count": 11, "shortest_Å": 2.6, "mean_Å": 2.87}}, "charge_e": -0.94, "volume_Å³": 18.3, "moment_μB": 0.0}, "jump_Å": 4.26, "neighbours_left_behind": 5, "other_atoms_that_moved_over_1_Å": ["W 1.9"], "band": [[0.0, 0.0], [0.4, 0.26], [0.9, 0.3], [1.4, 1.18], [2.6, 2.44], [3.0, 2.37], [3.1, 2.33], [3.5, 2.13], [3.9, 1.87], [4.0, 2.06], [4.3, 1.67]], "other_bands'_tops_eV": ["2.57", "3.70", "2.92 (unfinished)", "4.53 (unfinished)"], "moved_with_spin": false, "rise_in_the_cell's_pressure_from_start_to_top_GPa": 1.27}, "notes_on_the_results": {"doubts": ["The host settled by 0.9 eV around this guest, so its cell is no longer quite the one that other guests met."]}}], "run_times": ["a search for paths on the learned potential PET-MAD-S 1.6 (109 atoms): 5,631 s on 16 vCPUs (AMD EPYC).", "r²SCAN relaxations and elastic bands in our DFT code, for a guest in a void, 17 runs (109 atoms): 24 to 136 s each on one H200.", "searches for saddles and their ends with a learned potential, and not DFT, 9 runs (109 atoms): 19 to 133 s each on one shared H100.", "searches for lower electronic states, and single points in r²SCAN, PBEsol and RPBE, in our DFT code, 10 runs (108 to 109 atoms): 30 to 90 s each on one H200.", "a search for paths on the learned potential PET-MAD-S 1.6, 6 runs (109 atoms): 1,357 to 2,543 s each on 4 vCPUs (AMD EPYC).", "r²SCAN relaxations and elastic bands in our DFT code, for a guest in a void, 3 runs (109 atoms): 35 to 44 s each on one H100.", "searches for lower electronic states, and single points in r²SCAN, PBEsol and RPBE, in our DFT code, 2 runs (108 to 109 atoms): 30 to 93 s each on one H100.", "r²SCAN relaxation of an element's crystal in our DFT code (1 atoms): 7 s on 8 vCPUs (AMD EPYC).", "PBEsol relaxation of an element's crystal in our DFT code (1 atoms): 7 s on 8 vCPUs (AMD EPYC).", "RPBE relaxation of an element's crystal in our DFT code (1 atoms): 7 s on 8 vCPUs (AMD EPYC)."]}